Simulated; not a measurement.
{"series": "Ions by the loss of Cl from CCl2X2, in the gas", "what_changes": "the ligand X", "about": "These values are gathered from the members' own records, and the series may have further members that aren't given here. A pair of members is compared in the methods that have both. The methods disagree on it if two put it in opposite orders, each by more than any stated margin, and it's otherwise too close to tell if one is within that margin. Signs are counted likewise. A percentage is null where the mean size is within the margin. Agreement between methods doesn't show that they're right.", "quantities": [{"quantity": "the threshold at 0 K of dissociative attachment, with the electron on what is lost, in eV", "methods_and_checks": ["A threshold is the least energy that an electron has to bring for the parts at rest, with no barrier or resonance calculated, and a negative one means that the step gives out energy. Single points in PySCF, in a triple-zeta basis with diffuse functions (quadruple zeta for CCSD(T)), on ωB97X-D3(BJ) structures, with a shared spin–orbit shift and, unless the value is vertical, zero-point energy. A member may never have been made. Each ion has the lowest form that any start reached. Other isomers weren't searched for, and may lie lower. Thresholds of attachment aren't checked against measurements."], "members": [{"member": "e⁻ + CH2Cl2 → CH2Cl + Cl⁻ (X = H)", "ωB97M-V": -0.22, "PBE0-D3(BJ)": -0.22, "r²SCAN-D4": -0.39, "B2GP-PLYP-D3(BJ)": -0.27, "CCSD(T)": -0.21}, {"member": "e⁻ + CF2Cl2 → CF2Cl + Cl⁻ (X = F)", "ωB97M-V": -0.07, "PBE0-D3(BJ)": -0.16, "r²SCAN-D4": -0.25, "B2GP-PLYP-D3(BJ)": -0.18, "CCSD(T)": -0.08}, {"member": "e⁻ + CCl2Br2 → CClBr2 + Cl⁻ (X = Br)", "ωB97M-V": -0.65, "PBE0-D3(BJ)": -0.73, "r²SCAN-D4": -0.85, "B2GP-PLYP-D3(BJ)": -0.68, "CCSD(T)": -0.63}, {"member": "e⁻ + CCl2I2 → CClI2 + Cl⁻ (X = I)", "ωB97M-V": -0.71, "PBE0-D3(BJ)": -0.79, "r²SCAN-D4": -0.93, "B2GP-PLYP-D3(BJ)": -0.72, "CCSD(T)": -0.71}], "agreement": {"margin": 0.05, "all methods": {"on_each_member's_sign": {"agree": 4, "disagree": 0}, "on_each_pair's_order": {"agree": 5, "disagree": 0, "too_close_to_tell": 1}}, "PBE0-D3(BJ) against ωB97M-V": {"on_each_member's_sign": {"agree": 4, "disagree": 0}, "on_each_pair's_order": {"agree": 6, "disagree": 0}, "mean_difference": -0.0625, "mean_absolute_difference_as_percent_of_the_mean_size": 15.2, "mean_absolute_difference_in_changes_between_members_as_percent_of_their_mean_size": 11.5}, "r²SCAN-D4 against ωB97M-V": {"on_each_member's_sign": {"agree": 4, "disagree": 0}, "on_each_pair's_order": {"agree": 6, "disagree": 0}, "mean_difference": -0.193, "mean_absolute_difference_as_percent_of_the_mean_size": 46.7, "mean_absolute_difference_in_changes_between_members_as_percent_of_their_mean_size": 7.2}, "B2GP-PLYP-D3(BJ) against ωB97M-V": {"on_each_member's_sign": {"agree": 4, "disagree": 0}, "on_each_pair's_order": {"agree": 5, "disagree": 0, "too_close_to_tell": 1}, "mean_difference": -0.05, "mean_absolute_difference_as_percent_of_the_mean_size": 12.1, "mean_absolute_difference_in_changes_between_members_as_percent_of_their_mean_size": 13.6}, "CCSD(T) against ωB97M-V": {"on_each_member's_sign": {"agree": 4, "disagree": 0}, "on_each_pair's_order": {"agree": 6, "disagree": 0}, "mean_difference": 0.005, "mean_absolute_difference_as_percent_of_the_mean_size": 2.4, "mean_absolute_difference_in_changes_between_members_as_percent_of_their_mean_size": 4.3}}}, {"quantity": "the threshold at 0 K of dissociative ionisation, in eV", "methods_and_checks": ["A threshold is the least energy that an electron has to bring for the parts at rest, with no barrier or resonance calculated, and a negative one means that the step gives out energy. Single points in PySCF, in a triple-zeta basis with diffuse functions (quadruple zeta for CCSD(T)), on ωB97X-D3(BJ) structures, with a shared spin–orbit shift and, unless the value is vertical, zero-point energy. A member may never have been made. Each ion has the lowest form that any start reached. Other isomers weren't searched for, and may lie lower. The check that follows covers only the members that are marked as within it. On 16 measured thresholds of dissociative ionisation (of halomethanes, three hydrides and three carbonyls), ωB97M-V is off by a mean of 0.25 eV (2.1%), which passes the limit of 3% that was set beforehand, as do its trends."], "members": [{"member": "e⁻ + CH2Cl2 → CH2Cl⁺ + Cl + 2 e⁻ (X = H)", "note": "It's within the check.", "ωB97M-V": 12.03, "PBE0-D3(BJ)": 12.15, "r²SCAN-D4": 12.12, "B2GP-PLYP-D3(BJ)": 11.96, "CCSD(T)": 12.02}, {"member": "e⁻ + CF2Cl2 → CF2Cl⁺ + Cl + 2 e⁻ (X = F)", "note": "It's within the check.", "ωB97M-V": 11.89, "PBE0-D3(BJ)": 11.91, "r²SCAN-D4": 11.88, "B2GP-PLYP-D3(BJ)": 11.83, "CCSD(T)": 11.95}, {"member": "e⁻ + CCl2Br2 → CClBr2⁺ + Cl + 2 e⁻ (X = Br)", "note": "It's within the check.", "ωB97M-V": 10.78, "PBE0-D3(BJ)": 10.69, "r²SCAN-D4": 10.58, "B2GP-PLYP-D3(BJ)": 10.65, "CCSD(T)": 10.79}, {"member": "e⁻ + CCl2I2 → CClI2⁺ + Cl + 2 e⁻ (X = I)", "note": "It's within the check.", "ωB97M-V": 10.52, "PBE0-D3(BJ)": 10.38, "r²SCAN-D4": 10.23, "B2GP-PLYP-D3(BJ)": 10.31, "CCSD(T)": 10.42}], "agreement": {"margin": 0.05, "all methods": {"on_each_member's_sign": {"agree": 4, "disagree": 0}, "on_each_pair's_order": {"agree": 6, "disagree": 0}}, "PBE0-D3(BJ) against ωB97M-V": {"on_each_member's_sign": {"agree": 4, "disagree": 0}, "on_each_pair's_order": {"agree": 6, "disagree": 0}, "mean_difference": -0.0225, "mean_absolute_difference_as_percent_of_the_mean_size": 0.8, "mean_absolute_difference_in_changes_between_members_as_percent_of_their_mean_size": 15.8}, "r²SCAN-D4 against ωB97M-V": {"on_each_member's_sign": {"agree": 4, "disagree": 0}, "on_each_pair's_order": {"agree": 6, "disagree": 0}, "mean_difference": -0.102, "mean_absolute_difference_as_percent_of_the_mean_size": 1.3, "mean_absolute_difference_in_changes_between_members_as_percent_of_their_mean_size": 23.6}, "B2GP-PLYP-D3(BJ) against ωB97M-V": {"on_each_member's_sign": {"agree": 4, "disagree": 0}, "on_each_pair's_order": {"agree": 6, "disagree": 0}, "mean_difference": -0.117, "mean_absolute_difference_as_percent_of_the_mean_size": 1.0, "mean_absolute_difference_in_changes_between_members_as_percent_of_their_mean_size": 9.0}, "CCSD(T) against ωB97M-V": {"on_each_member's_sign": {"agree": 4, "disagree": 0}, "on_each_pair's_order": {"agree": 6, "disagree": 0}, "mean_difference": -0.01, "mean_absolute_difference_as_percent_of_the_mean_size": 0.4, "mean_absolute_difference_in_changes_between_members_as_percent_of_their_mean_size": 8.9}}}, {"quantity": "the threshold at 0 K of dissociative attachment, with the electron on what remains, in eV", "methods_and_checks": ["A threshold is the least energy that an electron has to bring for the parts at rest, with no barrier or resonance calculated, and a negative one means that the step gives out energy. Single points in PySCF, in a triple-zeta basis with diffuse functions (quadruple zeta for CCSD(T)), on ωB97X-D3(BJ) structures, with a shared spin–orbit shift and, unless the value is vertical, zero-point energy. A member may never have been made. Each ion has the lowest form that any start reached. Other isomers weren't searched for, and may lie lower. Thresholds of attachment aren't checked against measurements."], "members": [{"member": "e⁻ + CH2Cl2 → CH2Cl⁻ + Cl (X = H)", "ωB97M-V": 2.7, "PBE0-D3(BJ)": 2.82, "r²SCAN-D4": 2.73, "B2GP-PLYP-D3(BJ)": 2.69, "CCSD(T)": 2.65}, {"member": "e⁻ + CF2Cl2 → CF2Cl⁻ + Cl (X = F)", "ωB97M-V": 1.43, "PBE0-D3(BJ)": 1.57, "r²SCAN-D4": 1.44, "B2GP-PLYP-D3(BJ)": 1.38, "CCSD(T)": 1.4}, {"member": "e⁻ + CCl2Br2 → CClBr2⁻ + Cl (X = Br)", "ωB97M-V": 0.74, "PBE0-D3(BJ)": 0.73, "r²SCAN-D4": 0.56, "B2GP-PLYP-D3(BJ)": 0.67, "CCSD(T)": 0.6}, {"member": "e⁻ + CCl2I2 → CClI2⁻ + Cl (X = I)", "ωB97M-V": 0.6, "PBE0-D3(BJ)": 0.55, "r²SCAN-D4": 0.36, "B2GP-PLYP-D3(BJ)": 0.53, "CCSD(T)": 0.45}], "agreement": {"margin": 0.05, "all methods": {"on_each_member's_sign": {"agree": 4, "disagree": 0}, "on_each_pair's_order": {"agree": 6, "disagree": 0}}, "PBE0-D3(BJ) against ωB97M-V": {"on_each_member's_sign": {"agree": 4, "disagree": 0}, "on_each_pair's_order": {"agree": 6, "disagree": 0}, "mean_difference": 0.05, "mean_absolute_difference_as_percent_of_the_mean_size": 5.9, "mean_absolute_difference_in_changes_between_members_as_percent_of_their_mean_size": 10.0}, "r²SCAN-D4 against ωB97M-V": {"on_each_member's_sign": {"agree": 4, "disagree": 0}, "on_each_pair's_order": {"agree": 6, "disagree": 0}, "mean_difference": -0.095, "mean_absolute_difference_as_percent_of_the_mean_size": 8.4, "mean_absolute_difference_in_changes_between_members_as_percent_of_their_mean_size": 14.3}, "B2GP-PLYP-D3(BJ) against ωB97M-V": {"on_each_member's_sign": {"agree": 4, "disagree": 0}, "on_each_pair's_order": {"agree": 6, "disagree": 0}, "mean_difference": -0.05, "mean_absolute_difference_as_percent_of_the_mean_size": 3.7, "mean_absolute_difference_in_changes_between_members_as_percent_of_their_mean_size": 2.9}, "CCSD(T) against ωB97M-V": {"on_each_member's_sign": {"agree": 4, "disagree": 0}, "on_each_pair's_order": {"agree": 6, "disagree": 0}, "mean_difference": -0.0925, "mean_absolute_difference_as_percent_of_the_mean_size": 6.8, "mean_absolute_difference_in_changes_between_members_as_percent_of_their_mean_size": 6.4}}}]}